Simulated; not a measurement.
{"material": "amorphous Hf₅₅Si₃₄Al₁₁ oxide", "nominal_atomic_percent": {"Al": 3.74, "Hf": 18.68, "O": 66.04, "Si": 11.54}, "how_its_cells_were_made": "The learned potential PET-MAD-S 1.6 cooled 6 melts of about 102 atoms (starting temperature 3900 to 4500 K) at 86 to 98 K/ps, with its pressure corrected to DFT's, to 45% of their starting temperature, and then to 300 K in a few ps. VASP, in r²SCAN+rVV10 without spin, then relaxed each glass's atoms and volume at 0 K. Springs kept the hot anions from pairing. So fast a quench leaves more disorder than a real glass has, and the composition may really crystallise or unmix.", "cell": "Number 6 of 6. One cell's values scatter about the glass's.", "atoms_in_the_cell": {"Al": 4, "Hf": 19, "O": 66, "Si": 11}, "structure": {"method": "A learned potential's quench, last relaxed in r²SCAN+rVV10 by our DFT code.", "cubic_cell_side_angstrom": 10.834, "positions_angstrom": {"Al": [[2.89, 2.26, 3.2], [3.89, 8.76, 5.18], [6.5, 9.66, 6.27], [7.97, 8.4, 3.71]], "Hf": [[9.96, 10.67, 1.54], [2.38, 10.73, 10.71], [1.68, 5.16, 7.81], [4.55, 7.19, 7.71], [10.14, 6.53, 5.52], [6.55, 4.65, 9.69], [9.89, 3.3, 6.94], [5.46, 9.98, 2.24], [7.93, 8.16, 0.8], [2.13, 10.05, 7.46], [7.79, 4.11, 4.63], [5.15, 1.29, 4.92], [5.38, 9.99, 9.58], [4.25, 5.37, 5.02], [2.96, 3.55, 10.67], [9.74, 9.1, 8.86], [8.29, 0.79, 4.65], [10.34, 5.24, 10.34], [2.3, 2.44, 6.22]], "O": [[8.96, 9.11, 2.42], [4.06, 8.73, 3.28], [1.63, 7.95, 2.66], [2.14, 8.83, 5.11], [4.87, 7.31, 5.58], [0.71, 10.74, 9.1], [4.46, 1.88, 6.85], [8.31, 2.39, 7.79], [2.03, 8.8, 10.47], [10.54, 5.57, 3.72], [6.46, 6.32, 8.11], [2.94, 3.41, 8.03], [2.92, 3.09, 1.7], [6.67, 0.19, 3.41], [8.79, 10.59, 8.1], [0.77, 10.26, 3.39], [6.47, 0.7, 8.98], [8.31, 4.42, 2.78], [6.05, 4.91, 4.89], [8.92, 4.96, 6.15], [10.6, 4.56, 8.43], [6.77, 2.35, 4.55], [1.52, 4.84, 10.17], [7.03, 0.56, 6.43], [0.81, 8.59, 8.07], [9.51, 9.44, 10.81], [7.81, 9.36, 5.15], [3.33, 6.12, 3.47], [6.53, 9.62, 0.42], [6.47, 6.5, 0.32], [8.36, 6.7, 3.92], [9.9, 1.94, 9.75], [10.24, 0.33, 5.53], [5.99, 9.01, 7.79], [9.27, 6.44, 1.28], [2.32, 0.5, 6.05], [9.76, 1.05, 3.23], [3.62, 5.52, 6.9], [4.53, 5.19, 10.35], [3.51, 8.74, 7.08], [6.63, 8.31, 2.54], [9.04, 7.46, 7.35], [2.59, 6.8, 8.79], [5.03, 10.12, 5.37], [9.12, 2.61, 5.2], [8.65, 1.21, 0.98], [8.04, 8.03, 9.51], [4.78, 7.88, 9.72], [0.59, 1.97, 7.62], [0.04, 7.16, 9.87], [1.36, 1.92, 4.13], [0.91, 6.44, 6.55], [4.22, 10.49, 0.62], [3.62, 3.13, 4.68], [0.93, 0.36, 1.07], [10.48, 8.25, 4.58], [4.44, 2.45, 9.8], [7.56, 3.22, 10.52], [9.93, 3.72, 0.68], [5.76, 3.8, 8.09], [3.47, 10.63, 8.88], [0.99, 3.93, 6.17], [8.44, 5.52, 9.32], [1.79, 1.96, 10.05], [3.85, 7.2, 1.18], [4.07, 0.93, 3.28]], "Si": [[1.46, 7.79, 9.39], [8.96, 2.53, 0.15], [7.98, 6.83, 8.41], [4.52, 2.8, 8.21], [1.03, 8.76, 3.96], [9.22, 5.77, 2.79], [4.88, 6.73, 0.05], [0.49, 1.52, 9.17], [3.19, 7.47, 2.63], [0.23, 0.74, 4.22], [7.68, 0.94, 7.94]]}}, "density": {"method": "The volume that VASP's r²SCAN+rVV10 gave after the learned potential's quench.", "known_error": "It was 4% from the measured density (root mean square) in 45 oxide glasses and dense films.", "g_per_cm3": 6.35}, "thermal_conductivity": {"method": "Calculated by the harmonic theory of Allen and Feldman, in r²SCAN+rVV10 without spin, by our plane-wave PAW DFT code. That relaxed the cell's atoms again at its volume, to 0.003 eV/Å, and found its force constants by perturbation theory, at 500 eV and Γ. They were interpolated to 4×4×4 wavevectors, with the long-ranged forces of the Born charges. A mode's diffusivity sums its couplings to the others by the heat flux, and we gave that sum's delta function a Gaussian's standard deviation of 1.3 meV, which is four spacings of the lower half of the modes. The modes have Bose–Einstein statistics, and the structure is frozen at every temperature. Anharmonicity, the long free paths of sound waves, any electrons' heat and a film's interfaces are left out.", "known_error": "It usually reads low, and it failed its check on films. For about 55 bulk oxide glasses at room temperature, it gave a median 0.8 of the measured value, and 0.65 to 1.1 for eight in ten. About a quarter of those were measured as diffusivities, which we multiplied by our own heat capacities. For 19 oxide and nitride films the median was 0.8 too, but that range was 0.5 to 1.6, and it predicted the changes between one laboratory's films no better than assuming none. In–Zn and In–Ga–Zn oxides read 0.45 to 0.75, and no oxide of Hf or Zr could be checked. Other temperatures are nearly unchecked, and the cold values can be much lower still, as Si₃N₄'s was at 100 K.", "at_300_k_w_per_m_k": 0.643, "along_x_y_and_z_at_300_k_w_per_m_k": [0.68, 0.618, 0.632], "by_temperature_w_per_m_k": {"100 K": 0.318, "150 K": 0.437, "200 K": 0.526, "250 K": 0.593, "300 K": 0.643, "400 K": 0.711, "500 K": 0.751, "600 K": 0.777}}, "dielectric_response": {"method": "Perturbation theory in r²SCAN+rVV10 by our DFT code, on a shifted 2×2×2 mesh, with the ions' part from the harmonic modes at Γ. One soft mode can dominate that part in a cell.", "known_error": "These weren't themselves checked against measurements. In 356 oxide cells both constants were a median 2% above those of a method in VASP, whose static constant erred by about 25% against measured oxides. That one was 1.6 to 1.8 times too high for five of nine films with much La or Zr, and only 0.4 to 0.6 of the four highest measured constants, those of Nb₂O₅, SrTa₂O₆, LaLuO₃ and a bismuth borate.", "electronic_dielectric_constant": 3.41, "static_dielectric_constant": 12.2, "mean_born_charges_e": {"Al": 2.89, "Hf": 4.73, "O": -2.1, "Si": 3.4}}, "run_times": ["r²SCAN+rVV10 relaxation, perturbation theory with a field and Allen–Feldman sums in our DFT code (100 atoms): 693 s on 16 vCPUs (AMD EPYC)."]}